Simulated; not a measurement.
{"formula": "Rb2NaBiF6", "space_group": "Fm-3m", "property": "Bader charges", "method": {"name": "r²SCAN, with Bader's analysis of the density", "program": "our DFT code", "known_error": "In our tests on over 100 crystals, our DFT code's and VASP's mean charges of an element differed by 0.01 e in the median, and by about 0.3 e at most, in perchlorates, where our DFT code's match a calculation with all the electrons."}, "notes": ["A Bader charge is not an oxidation state: in a salt it's usually smaller, and in an alloy it also counts how the atoms share the space.", "Our own script averages the atoms' charges, and gives any maximum of the density on a bond between two like atoms of a non-metal or metalloid to those atoms.", "The values leave out spin–orbit coupling.", "The remaining notes are on the crystal's structure and ground state.", "Without spin–orbit coupling, the gap in r²SCAN of a compound of Pb, Bi or Po can be far wider than the real one, as it is in PbTe and Bi₂Te₃.", "With spin–orbit coupling a gap in r²SCAN is usually too narrow, so it needn't be nearer the real one than the gap without."], "structure": {"cell": {"a": 8.983}, "sites": [["Rb", "8c", 0.25, 0.25, 0.25], ["Na", "4a", 0, 0, 0], ["Bi", "4b", 0.5, 0.5, 0.5], ["F", "24e", 0.2496, 0, 0]], "relaxed_in": "r²SCAN", "starting_structure": "a measured one from the Crystallography Open Database"}, "values": {"mean_charges_e": {"Rb": 0.91, "Na": 0.9, "Bi": 2.19, "F": -0.82}, "mean_basin_volumes_Å3": {"Rb": 26.8, "Na": 7.6, "Bi": 16.7, "F": 17.2}}, "ground_state": {"method": "r²SCAN", "program": "our DFT code", "energy_above_hull_meV_per_atom": 16, "magnetic_order": "none"}, "run_times": {"this_property": ["Our DFT code, r²SCAN single point with Bader charges (10 atoms, 6×6×6 k-mesh): 7 s on 4 vCPUs (AMD EPYC)."]}}